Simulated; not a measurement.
{"formula": "LaCu3Si2", "space_group": "C2/m", "property": "plasma frequency and Fermi velocity", "method": {"name": "r²SCAN", "program": "The DFT code and BoltzTraP2 26.3.1", "known_error": "In our tests on 28 metals, its plasma frequencies missed the measured ones by 13% in the median and were mostly too high, most of all in the magnets Fe and FeSn, at 1.7 and 2.6 times the measured."}, "notes": ["BoltzTraP2 interpolated the bands from 2322 irreducible k-points. The sums over the Fermi surface are at 300 K, without spin–orbit coupling. The plasma frequency is Drude's, unscreened. All electrons are taken to have one mean free path λ, which isn't calculated. Correlations that make electrons heavier are left out."], "values": {"plasma_frequency_eV": 3.75, "rms_fermi_velocity_1e5_m_per_s": 5.35, "resistivity_times_mean_free_path_1e-16_ohm_m2": 20.1, "lowest_plasma_frequency_eV": 2.78, "highest_plasma_frequency_eV": 4.5, "resistivity_times_mean_free_path_along_best_axis_1e-16_ohm_m2": 15.1, "resistivity_times_mean_free_path_along_worst_axis_1e-16_ohm_m2": 32.8}, "structure": {"cell": {"a": 15.031, "b": 4.011, "c": 7.13, "beta": 114.08}, "sites": [["La", "4i", 0.1542, 0, 0.0785], ["Cu", "4i", 0.0301, 0, 0.3626], ["Cu", "4i", 0.315, 0, 0.5529], ["Cu", "4i", 0.4094, 0, 0.3409], ["Si", "4i", 0.1826, 0, 0.6572], ["Si", "4i", 0.4798, 0, 0.8194]], "relaxed_in": "r²SCAN", "starting_structure": "a calculated one from the Alexandria database"}, "ground_state": {"method": "r²SCAN", "program": "dft", "energy_above_hull_meV_per_atom": 53, "magnetic_order": "none"}, "notes_on_the_results": {"notes": ["The plasma frequency is 4.50 eV along b, 3.77 at 11° from a and 2.78 at 11° from the normal to the ab plane, with a root mean square of 3.75. On their own k-mesh, these sums have 0.31 states per eV and atom at the Fermi level.", "The resistivity times λ is 15.1 × 10⁻¹⁶ Ω m² along b, 19.1 at 10° from a and 32.8 at 10° from the normal to the ab plane, with a harmonic mean of 20.1."]}, "run_times": {"this_property": ["r²SCAN single point with band energies, 9 runs (12 atoms, 240 k-points): from 13 s (bands at 112 k-points) to 31 s (bands at 320 k-points) on 16 vCPUs (AMD EPYC), summing to 3.8 min.", "BoltzTraP2, band interpolation and Boltzmann transport, 4 runs (12 atoms, 7 bands): from 3 s (112 irreducible k-points) to 25 s (2,322 irreducible k-points) on 4 vCPUs (Intel Xeon), summing to 37 s.", "Together these used 63 vCPU-minutes."]}}